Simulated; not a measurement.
{"about": "The threshold displacement energy is the least kinetic energy that one atom of a crystal has to be given for a defect to be left behind. It decides which ions and electrons damage the crystal in plasma etching, ion implantation and electron microscopy, and it depends strongly on the direction of the kick.", "case": "Ge, bonded to 4 Si, in SiGe (zinc blende structure), kicked in one direction (about 3° off [1 1 1], 68° from pointing at a bonded neighbour)", "series": ["Displacing Ge, bonded to 4 Si, in SiGe (zinc blende structure), as the kick's direction (indexed in cubic axes) changes", "Displacing an atom X, bonded to 4 A, in crystals AX of the zinc blende structure, with the kick's direction fixed (about 3° off [1 1 1], 68° from pointing at a bonded neighbour), as the crystal changes"], "method": "Born–Oppenheimer molecular dynamics in r²SCAN, in VASP (plane waves to 300 eV, the PAW files Si, Ge, one mean-value k-point, no spin, and Gaussian smearing of 0.1 eV), in a cell of 144 atoms at the lattice constants of r²SCAN. One atom of the relaxed crystal is given the kick, and our own velocity Verlet integrator moves the atoms on VASP's forces. Friction on the half of the atoms that lie farthest from the kick stands in for the rest of the crystal. A trajectory ends once every atom is back on a site of its own element, though not necessarily its first one, or once the damage has stopped changing. What is left is then relaxed, and counts as damage if an atom is still out of place and the cell lies over 0.5 eV above the perfect one. The kick is raised in strides of 20%, or more while no atom gets far, and the first stride that leaves damage is halved. Where an atom first went over 1.8 bonds and came back, at under two thirds of the threshold, the kicks 9.5% on either side are tried too. This ordered crystal stands in for the alloy in chips, which is random.", "limits": "The nuclei are classical and start at rest, with no thermal or zero-point motion, which would blur the threshold. The electrons stay in their lowest state without spin, so excited states and doping play no part. The cell as a whole is neutral, though a vacancy and an interstitial in it can take opposite charges. Damage counts as lasting if it's still there at the end, however small the barrier to its healing, so much of it may not survive at room temperature. A stronger kick doesn't always leave more damage, and a narrow window of damage can be missed between the kicks that were tried, or below them.", "tests_of_the_method": "The cell's size, the friction and the rules for ending a trajectory were tested without DFT, on 180 thresholds in eight classical models of Si, diamond, SiC, GaN, CdTe, quartz and MgO, against longer runs in cells of about 4,000 atoms with no friction, and with the damage relaxed in both. Of the thresholds for any damage, 60% were the same and 86% within 20%, but 8% differed by over a factor of 1.5, and those for a vacancy and an interstitial did about as well. In the same models a search in steps of 9.5% found a lower window of damage in a tenth of the cases, a median 30% lower. The PAW files' errors at short range are from two free atoms' energy in r²SCAN, in VASP at 400 eV, less that with all electrons, in PySCF. Of 24 relaxed vacancy–interstitial pairs that were drawn at random (in Al2O3, AlN, GaAs, Ge, MgO, Si3N4, SiC, SiGe, SiO2), and run for 0.5 ps at about 250 K, 24 lasted. ", "lab_check": "In tetrahedral semiconductors this method passed its check against measurements. It sets r²SCAN's least threshold for a vacancy and an interstitial, over 10 to 16 directions, against one study's least threshold for each atom, as measured by irradiation with electrons: Si in Si, 10.4 against 12.9 eV (−19%, Loferski and Rappaport, Phys. Rev. 111, 432 (1958)); Ge in Ge, 9.52 against 14.5 eV (−34%, Loferski and Rappaport, Phys. Rev. 111, 432 (1958)); C in diamond, 31.1 against 35 eV (−11%, Phys. Rev. B 14, 3690 (1976)); C in SiC (3C), 18 against 21 eV (−14%, Limoge, C. R. Physique 9, 370 (2008)); As in GaAs, 10.4 against 10 eV (+4%, Barry et al., IEEE Trans. Nucl. Sci. 37, 1726 (1990)); P in InP, 10.4 against 8 eV (+30%, Massarani and Bourgoin, Phys. Rev. B 34, 2470 (1986)); Ga in GaN, 23.7 against 19 eV (+25%, IEEE Trans. Nucl. Sci. (2002)). The median error is 19%, against a pass mark of 25%. Of the 13 pairs whose measured values differ by a factor of 1.5 or more, 11 are in the right order, against a mark of 80%, and the error in their log ratios is 32% of those ratios' size, against a mark of 50%. Our rule for an empty site was changed after InP's first results had been seen. That is 7 of the 14 atoms that were planned, and the rest were left out for their cost and their little use in chips. Indium in InP wasn't among them, as its two measurements disagree (3 to 4 eV, and 6.7), but our 10.4 eV is at least 55% over both, and with 6.7 the pairs' order would just miss its mark. Our damage may be among any element and has to last only a picosecond or less, whereas a measurement is put down to one element, and sees only defects that last far longer.", "crystal_in_r²SCAN": {"name": "SiGe (zinc blende structure)", "axes_in_which_directions_are_indexed_Å": {"a": [5.553, 0.0, 0.0], "b": [0.0, 5.553, 0.0], "c": [0.0, 0.0, 5.553]}, "volume_per_atom_Å³": 21.41, "masses_Da": {"Si": 28.08, "Ge": 72.63}, "shortest_distance_between_the_supercell's_images_Å": 16.2, "the_struck_atom's_bonds_Å": {"Si": [2.4, 2.4, 2.4, 2.4]}, "the_struck_atom's_Bader_charge": -0.37, "mean_Bader_charges": {"Si": 0.37, "Ge": -0.37}}, "direction": {"name": "about 3° off [1 1 1], 68° from pointing at a bonded neighbour", "unit_vector": [0.613, 0.577, 0.539], "atoms_near_its_line": [{"element": "Si", "ahead_Å": 0.7, "aside_Å": 2.3}, {"element": "Si", "ahead_Å": 0.8, "aside_Å": 2.27}, {"element": "Si", "ahead_Å": 0.9, "aside_Å": 2.23}, {"element": "Ge", "ahead_Å": 3.2, "aside_Å": 2.28}, {"element": "Ge", "ahead_Å": 3.31, "aside_Å": 2.12}, {"element": "Si", "ahead_Å": 4.0, "aside_Å": 2.27}, {"element": "Si", "ahead_Å": 4.1, "aside_Å": 2.09}]}, "threshold_displacement_energy_in_r²SCAN": {"for_any_lasting_damage": {"eV": 12.5, "between_eV": [11.9, 13.1]}, "for_a_vacancy_and_an_interstitial": {"eV": 12.5, "between_eV": [11.9, 13.1]}, "about": "Each is the middle of the two kicks that it lies between. The second needs an empty site: one that is left over when as many sites as possible are each given an atom of their own, within 0.8 of their shortest bond, or 0.65 for an atom of another element that has a nearer site. The second is usually sought up to three times the first, or 153 eV. The first also counts switched bonds and swapped atoms, if they cost over 0.5 eV. Either counts damage among any of the crystal's elements, and not only the struck one."}, "kicks_tried_in_r²SCAN": [{"kick_eV": 6.91, "outcome": "no damage: the crystal healed", "farthest_move_of_the_struck_atom_Å": 2.23, "most_kinetic_energy_of_another_atom_eV": 1.8, "fs": 248, "steps": 61, "drift_in_energy_as_percent_of_the_kick": 0.3}, {"kick_eV": 8.29, "outcome": "no damage: the crystal healed", "farthest_move_of_the_struck_atom_Å": 2.59, "most_kinetic_energy_of_another_atom_eV": 2.6, "fs": 360, "steps": 91, "drift_in_energy_as_percent_of_the_kick": 0.2}, {"kick_eV": 9.95, "outcome": "no damage: the crystal healed", "farthest_move_of_the_struck_atom_Å": 3.13, "most_kinetic_energy_of_another_atom_eV": 3.2, "fs": 466, "steps": 117, "drift_in_energy_as_percent_of_the_kick": -0.2}, {"kick_eV": 11.9, "outcome": "not counted as damage, for its low energy, though 1 Ge and 1 Si stayed out of place", "farthest_move_of_the_struck_atom_Å": 5.22, "most_kinetic_energy_of_another_atom_eV": 0.5, "stored_energy_eV": -0.06, "fs": 512, "steps": 116, "drift_in_energy_as_percent_of_the_kick": 0.2}, {"kick_eV": 13.1, "outcome": "damage (empty sites: 1 Ge; atoms between sites or sharing one: 1 Ge)", "farthest_move_of_the_struck_atom_Å": 5.35, "most_kinetic_energy_of_another_atom_eV": 0.6, "stored_energy_eV": 7.09, "fs": 457, "steps": 107, "drift_in_energy_as_percent_of_the_kick": 0.1}, {"kick_eV": 14.3, "outcome": "damage (empty sites: 1 Ge; atoms between sites or sharing one: 1 Ge)", "farthest_move_of_the_struck_atom_Å": 5.5, "most_kinetic_energy_of_another_atom_eV": 0.9, "stored_energy_eV": 7.09, "fs": 432, "steps": 106, "drift_in_energy_as_percent_of_the_kick": 0.0}], "course_of_the_weakest_damaging_kick_in_r²SCAN": {"kick_eV": 13.1, "columns": ["fs", "the struck atom's distance from its site, Å", "its kinetic energy, eV", "the cell's potential energy, eV"], "rows": [[6.85, 0.4, 12.41, 0.69], [8.8, 0.51, 12.08, 1.0], [12.8, 0.74, 11.4, 1.64], [19.03, 1.07, 10.41, 2.53], [27.81, 1.52, 9.02, 3.83], [39.89, 2.07, 6.83, 5.96], [60.86, 2.84, 3.71, 8.33], [89.85, 3.61, 2.0, 9.57], [134.48, 4.59, 1.82, 10.16], [199.07, 5.35, 0.01, 8.82], [298.43, 5.22, 0.0, 9.84], [442.51, 4.31, 0.01, 9.21]], "highest_potential_energy": {"eV": 10.65, "as_percent_of_the_kick": 81, "fs": 248.7, "the_struck_atom's_distance_from_its_site_Å": 5.23}, "most_kinetic_energy_of_another_atom": {"element": "Ge", "eV": 0.62, "fs": 194.1}, "closest_approaches_Å": {"Ge–Ge": 2.4, "Ge–Si": 2.19, "Si–Si": 2.39}, "error_of_the_PAW_files_for_two_free_atoms_that_close_as_percent_of_the_kick": "No two atoms came within the range that was tested."}, "what_it_leaves_in_r²SCAN": {"kick_eV": 13.1, "the_struck_atom_ends": "between sites, 4.7 Å from its start", "empty_sites": [{"element": "Ge", "from_the_struck_atom's_site_Å": 0.0}], "atoms_out_of_place": 1, "those_atoms": [{"atom": "the struck Ge (number 1)", "moved_Å": 4.73, "nearest_site": "Si", "from_that_site_Å": 2.37, "from_the_nearest_empty_site_or_its_periodic_image_Å": 4.73, "neighbours_Å": [["Si", 2.5], ["Si", 2.5], ["Si", 2.5], ["Si", 2.58], ["Ge", 2.83], ["Ge", 2.87], ["Ge", 2.88], ["Ge", 2.89]]}], "atoms_that_took_a_like_atom's_site": 0, "stored_energy_eV": 7.09, "stored_as_percent_of_the_kick": 54}, "energies_by_method": {"about": "Single points in VASP, without spin, on the r²SCAN structures from the kick of 13.1 eV, each less the perfect cell's energy in the same method. They show how far the methods agree on the energies behind the threshold, and aren't thresholds themselves.", "potential_energy_of_its_highest_frame": {"r²SCAN": {"eV": 10.65}, "PBEsol": {"eV": 8.45, "percent_over_r²SCAN": -20.7}, "RPBE": {"eV": 8.71, "percent_over_r²SCAN": -18.3}, "HSE06": {"eV": 10.84, "percent_over_r²SCAN": 1.8}, "with_other_settings": {"r²SCAN on four k-points": {"eV": 10.71, "percent_over_r²SCAN": 0.6}, "r²SCAN at 500 eV, with the PAW files Si_GW, Ge_d_GW": {"eV": 10.66, "percent_over_r²SCAN": 0.0}}, "the_methods_agree_on_its_sign": true}, "energy_stored_in_the_relaxed_damage": {"r²SCAN": {"eV": 7.09}, "PBEsol": {"eV": 5.46, "percent_over_r²SCAN": -23.0}, "RPBE": {"eV": 5.63, "percent_over_r²SCAN": -20.5}, "HSE06": {"eV": 7.29, "percent_over_r²SCAN": 2.9}, "with_other_settings": {"r²SCAN on four k-points": {"eV": 7.15, "percent_over_r²SCAN": 0.9}, "r²SCAN at 500 eV, with the PAW files Si_GW, Ge_d_GW": {"eV": 7.1, "percent_over_r²SCAN": 0.2}}, "the_methods_agree_on_its_sign": true}, "spin": "In r²SCAN, a start from parallel moments on the atoms around the damage finds no lower state with spin."}, "projectiles_from_r²SCAN's_threshold_for_any_damage": {"about": "The least energy with which each could hand a free atom of this element 12.5 eV, in one head-on collision. These aren't a real ion's thresholds: it loses energy on its way in and pushes on several atoms at once, but in a compound can hand on more by way of another element's atom.", "ions_eV": {"H": 231.0, "He": 63.1, "B": 27.7, "F": 19.0, "Ar": 13.7, "As": 12.5, "Xe": 13.6}, "electron_keV": 316.0}, "structures": {"about": "Lengths are in Å, positions are Cartesian, and atoms are counted from 0.", "primitive_cell": {"symbols": ["Si", "Ge"], "cell": [[0.0, 2.7765, 2.7765], [2.7765, 0.0, 2.7765], [2.7765, 2.7765, 0.0]], "positions": [[5.5531, 2.7765, 2.7765], [1.3883, 1.3883, 1.3883]]}, "struck_atom_of_the_primitive_cell": 1, "supercell_in_primitive_vectors": [[-5, 2, 2], [-2, 5, -1], [2, 1, -5]], "struck_atom_of_the_supercell": {"number": 1, "starts_at": [15.271, -9.718, -1.388]}, "supercell_after_the_kick_of_13.1_eV": {"symbols": ["Si", "Ge", "Si", "Ge", "Si", "Ge", "Si", "Ge", "Si", "Ge", "Si", "Ge", "Si", "Ge", "Si", "Ge", "Si", "Ge", "Si", "Ge", "Si", "Ge", "Si", "Ge", "Si", "Ge", "Si", "Ge", "Si", "Ge", "Si", "Ge", "Si", "Ge", "Si", "Ge", "Si", "Ge", "Si", "Ge", "Si", "Ge", "Si", "Ge", "Si", "Ge", "Si", "Ge", "Si", "Ge", "Si", "Ge", "Si", "Ge", "Si", "Ge", "Si", "Ge", "Si", "Ge", "Si", "Ge", "Si", "Ge", "Si", "Ge", "Si", "Ge", "Si", "Ge", "Si", "Ge", "Si", "Ge", "Si", "Ge", "Si", "Ge", "Si", "Ge", "Si", "Ge", "Si", "Ge", "Si", "Ge", "Si", "Ge", "Si", "Ge", "Si", "Ge", "Si", "Ge", "Si", "Ge", "Si", "Ge", "Si", "Ge", "Si", "Ge", "Si", "Ge", "Si", "Ge", "Si", "Ge", "Si", "Ge", "Si", "Ge", "Si", "Ge", "Si", "Ge", "Si", "Ge", "Si", "Ge", "Si", "Ge", "Si", "Ge", "Si", "Ge", "Si", "Ge", "Si", "Ge", "Si", "Ge", "Si", "Ge", "Si", "Ge", "Si", "Ge", "Si", "Ge", "Si", "Ge", "Si", "Ge"], "cell": [[11.1062, -8.3296, -8.3296], [11.1062, -8.3296, 8.3296], [-11.1062, -8.3296, 8.3296]], "positions": [[19.42, -8.43, -0.09], [17.99, -6.98, 1.35], [19.38, -11.11, 2.75], [15.29, -12.5, 1.38], [19.46, -13.9, 5.56], [15.27, -15.27, 4.16], [22.19, -11.11, 5.55], [18.05, -12.51, 4.17], [19.46, -16.66, 8.32], [15.27, -18.05, 6.94], [13.85, -5.57, -2.83], [9.75, -6.96, -4.14], [14.35, -8.57, -0.25], [9.76, -9.71, -1.38], [16.57, -5.47, -0.06], [12.65, -7.05, -1.36], [13.85, -11.16, 2.76], [9.76, -12.47, 1.37], [16.58, -8.39, 2.85], [12.66, -9.68, 1.27], [13.88, -13.89, 5.55], [9.68, -15.29, 4.16], [16.67, -11.13, 5.57], [12.47, -12.51, 4.18], [19.47, -8.33, 5.59], [15.19, -9.8, 4.23], [13.88, -16.66, 8.33], [9.74, -18.13, 6.86], [16.66, -13.89, 8.33], [12.49, -15.28, 6.93], [19.46, -11.14, 8.33], [15.26, -12.5, 6.96], [13.88, -19.44, 11.1], [9.68, -20.83, 9.7], [11.19, -5.62, -0.02], [6.95, -6.95, -1.38], [8.35, -11.1, 2.76], [4.16, -12.5, 1.39], [11.19, -8.35, 2.71], [6.95, -9.71, 1.39], [13.85, -5.53, 2.8], [9.75, -6.96, 1.37], [8.27, -13.91, 5.55], [4.18, -15.28, 4.16], [11.09, -11.12, 5.55], [6.94, -12.49, 4.14], [13.85, -8.33, 5.57], [9.76, -9.71, 4.13], [16.64, -5.53, 5.59], [12.47, -6.94, 4.17], [11.11, -13.87, 8.3], [6.76, -15.38, 6.81], [13.88, -11.1, 8.33], [9.68, -12.51, 6.93], [16.67, -8.34, 8.34], [12.46, -9.72, 6.96], [11.12, -16.68, 11.12], [6.77, -18.18, 9.62], [13.88, -13.89, 11.1], [9.77, -15.29, 9.7], [5.55, -8.32, 2.77], [1.38, -9.73, 1.38], [8.34, -5.57, 2.76], [4.16, -6.94, 1.39], [11.08, -2.78, 2.78], [6.95, -4.17, 1.39], [5.57, -11.09, 5.53], [1.36, -12.48, 4.15], [8.35, -8.33, 5.52], [4.16, -9.7, 4.16], [11.08, -5.55, 5.55], [6.95, -6.94, 4.16], [8.37, -11.07, 8.33], [4.08, -12.43, 6.86], [11.08, -8.3, 8.33], [6.96, -9.7, 6.93], [13.88, -5.56, 8.33], [9.67, -6.91, 6.94], [8.39, -13.83, 11.16], [4.05, -15.29, 9.7], [11.19, -11.08, 11.15], [6.95, -12.41, 9.72], [13.88, -8.31, 11.1], [9.76, -9.71, 9.75], [11.19, -13.84, 13.91], [6.94, -15.27, 12.58], [5.55, -2.8, 2.78], [1.39, -4.17, 1.39], [8.24, -0.02, 2.84], [4.17, -1.39, 1.4], [2.77, -8.33, 5.57], [-1.42, -9.72, 4.15], [5.55, -5.55, 5.54], [1.39, -6.94, 4.16], [8.22, -2.79, 5.54], [4.15, -4.17, 4.16], [2.75, -11.09, 8.34], [-1.35, -12.53, 6.95], [5.56, -8.32, 8.32], [1.35, -9.7, 6.95], [8.24, -5.5, 8.31], [4.17, -6.93, 6.94], [11.1, -2.8, 8.33], [6.77, -4.06, 6.98], [5.54, -11.07, 11.13], [1.37, -12.5, 9.72], [8.35, -8.32, 11.12], [4.16, -9.71, 9.71], [11.09, -5.55, 11.1], [6.95, -6.94, 9.73], [8.35, -11.09, 13.9], [4.16, -12.49, 12.5], [11.18, -8.34, 13.89], [6.96, -9.7, 12.51], [8.35, -13.87, 16.67], [4.17, -15.29, 15.28], [5.56, 2.77, 2.77], [1.38, 1.39, 1.38], [3.17, -2.6, 5.71], [-1.31, -4.11, 4.22], [5.05, -0.24, 5.75], [1.53, -1.42, 4.25], [-0.03, -8.33, 8.36], [-4.15, -9.73, 6.96], [2.77, -5.55, 8.35], [-1.35, -6.9, 6.95], [5.07, -2.59, 8.11], [1.54, -4.07, 6.91], [2.77, -8.33, 11.1], [-1.44, -9.72, 9.75], [5.56, -5.56, 11.11], [1.38, -6.94, 9.72], [2.77, -11.1, 13.89], [-1.43, -12.49, 12.5], [5.55, -8.32, 13.89], [1.39, -9.72, 12.48], [5.55, -11.1, 16.67], [1.39, -12.51, 15.26], [0.08, -2.76, 8.31], [-4.15, -4.15, 6.96], [-0.02, -5.56, 11.11], [-4.16, -6.94, 9.72], [-0.01, -8.33, 13.86], [-4.34, -9.68, 12.6]]}}, "run_times": ["r²SCAN relaxation of the crystal's own cell in VASP (2 atoms): 33 s on 16 vCPUs (AMD EPYC).", "r²SCAN relaxation in VASP (144 atoms): 229 s on 32 vCPUs (AMD EPYC).", "a leg of a r²SCAN trajectory in VASP, 8 runs (144 atoms): 612 to 3,673 s each on 32 vCPUs (AMD EPYC, Intel Xeon).", "r²SCAN relaxation after a trajectory, in VASP, 3 runs (144 atoms): 388 to 1,801 s each on 32 vCPUs (AMD EPYC, Intel Xeon).", "single points in VASP (r²SCAN, PBEsol, RPBE), 3 runs (144 atoms): 121 to 285 s each on 32 vCPUs (AMD EPYC, Intel Xeon).", "single point in VASP (r²SCAN), 7 runs (144 atoms): 165 to 581 s each on 32 vCPUs (AMD EPYC, Intel Xeon).", "single points in VASP (r²SCAN, HSE06), 3 runs (144 atoms): 1,202 to 1,682 s each on 32 vCPUs (AMD EPYC).", "r²SCAN single point in VASP, with Bader's charges by critic2 (144 atoms): 173 s on 32 vCPUs (AMD EPYC)."]}